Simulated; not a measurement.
{"formula": "CaFe2Si2", "space_group": "I4/mmm", "property": "a calculation that gave no result", "of": {"calculation": "a core-hole calculation", "settings": {"element": "Fe", "functional": "hse06"}}, "method": {"name": "a core-hole calculation in HSE06, for the crystal as relaxed in r²SCAN", "program": "dft"}, "notes": ["The remaining notes are on the crystal's structure and ground state.", "r²SCAN puts the magnetic metals Cr, Fe and Co too low in energy beside many of their compounds, so one that has been made can seem unstable, most of all where that element is among its competing phases.", "r²SCAN can give a metal moments that are too large, or that the real one lacks, and can choose the wrong order."], "caution": "The crystal's structure or ground state is in some doubt; see the notes after the results.", "structure": {"cell": {"a": 3.896, "c": 10.415}, "sites": [["Ca", "2a", 0, 0, 0], ["Fe", "4d", 0, 0.5, 0.25], ["Si", "4e", 0, 0, 0.3796]], "relaxed_in": "r²SCAN", "starting_structure": "a calculated one from the Materials Project"}, "ground_state": {"method": "r²SCAN", "program": "dft", "energy_above_hull_meV_per_atom": 33, "magnetic_order": "antiferromagnetic"}, "notes_on_the_results": {"notes": ["The supercell needed more memory than a run is given here.", "The remaining notes are on the crystal's structure and ground state.", "In its magnetic order, a distortion strains the crystal by up to 1.4% and shifts atoms by up to 0.08 Å, which is averaged out in the structure that is given."]}, "run_times": {"this_calculation": ["HSE06 single point (10 atoms, 180 k-points, spin-polarised): 62 s on 16 vCPUs (AMD EPYC).", "HSE06 ΔSCF core-level binding energy from a ground state and a core-hole run, out of memory (60 atoms, 30 k-points, spin-polarised): 21 s on 32 vCPUs (AMD EPYC).", "Together these used 28 vCPU-minutes."]}}